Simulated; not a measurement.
{"formula": "Cs3FeF6", "space_group": "Fm-3m", "property": "band gap and magnetic moments under pressure", "method": {"name": "r²SCAN+U (U = 2.5 eV on Fe), from cells of slightly less and more volume with the shape and atoms relaxed, at 0 K", "program": "dft", "known_error": "In our tests of r²SCAN on nine mostly stiff crystals without moments, the gap's dE/d ln V was on average 1.0 eV from the measured one and its dE/dP 7 meV per GPa, though a soft crystal's error per GPa can be many times that, and those tests say nothing of a magnet's slopes."}, "notes": ["The remaining notes are on the crystal's structure and ground state.", "In our tests on five chlorides and bromides, the gap in r²SCAN with a U was up to 1.5 eV too narrow. We have tested no fluoride, whose gap may be several eV too narrow.", "r²SCAN+U can choose the wrong magnetic order, or give one to a crystal that really has none."], "caution": "Some of these results are doubtful; see the notes after them.", "values": {"gap_slope_with_pressure_meV_per_GPa": null, "gap_slope_with_log_volume_eV": null, "least_direct_gap_slope_with_log_volume_eV": null, "log_moment_slope_with_log_volume": null, "hydrostatic_bulk_modulus_GPa": null}, "structure": {"cell": {"a": 9.478}, "sites": [["Cs", "4a", 0, 0, 0], ["Cs", "8c", 0.25, 0.25, 0.25], ["Fe", "4b", 0.5, 0.5, 0.5], ["F", "24e", 0.2948, 0, 0]], "relaxed_in": "r²SCAN+U (U = 2.5 eV on Fe)", "starting_structure": "a calculated one from the Open Quantum Materials Database"}, "ground_state": {"method": "r²SCAN+U", "program": "dft", "energy_above_hull_meV_per_atom": 6, "band_gap_eV": 4.01, "magnetic_order": "antiferromagnetic"}, "notes_on_the_results": {"notes": ["Under pressure the cell's shape doesn't follow smoothly, so the numbers that follow may be far off, and don't count as results. With 2% less and more volume (steps of 0.02 in ln V), and the shape and atoms relaxed, in the same magnetic order, the pressure changes by +0.82 and −0.76 GPa, which is a bulk modulus of 39.4 GPa. The r²SCAN+U gap changes by −27 meV when squeezed and by +23 meV when stretched, so dE/d ln V is 1.24 eV and dE/dP is −31.3 meV per GPa. The gap stays direct, so the least direct gap has nearly the same slope. The integral of the spin density's size, which is 0.50 μB per atom, changes by −0.01% when squeezed and by +0.02% when stretched, so d ln m/d ln V is 0.01.", "A small strain leads to a lower energy, so the structure may be unstable, and these results are for it with its symmetry kept.", "The remaining notes are on the crystal's structure and ground state.", "The crystal lies 6 meV per atom above another structure of this formula, one built by analogy with a form of Na₃FeF₆, in space group P2_1/c."]}, "run_times": {"this_property": ["r²SCAN+U relaxation in a fixed cell, 7 runs (20 atoms, 108 k-points, spin-polarised): from 22 s to 30 s (both of those: 4 steps) on 16 vCPUs (Intel Xeon), summing to 3.0 min.", "r²SCAN+U single point with band energies, 3 runs (20 atoms, 108 k-points, bands at 27 k-points, spin-polarised): 17 to 82 s each on 16 vCPUs (Intel Xeon), summing to 1.9 min.", "Together these used 78 vCPU-minutes."]}}